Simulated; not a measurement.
{"formula": "Ba2IrO5", "space_group": "Pnma", "property": "pair of antisites", "of": {"defect": "Ba and Ir on each other's sites", "ends_as": "another defect, in which an exchanged atom lies far from the site that it was given", "charge": 0}, "method": {"name": "r²SCAN supercell, relaxed in a fixed cell", "program": "dft", "known_error": "It wasn't checked against measurement; in our tests larger cells changed it by up to 0.52 eV, and may change it by more where the two atoms aren't neighbours or leave their sites."}, "notes": ["Those differ slightly, which adds to the error of any difference between the runs, and can by itself fail a check.", "Two nearby atoms of unlike elements, from among Ba and Ir, were exchanged in an antiferromagnetic supercell of 128 atoms that repeats every 13.5 Å, and all atoms were relaxed in the fixed cell.", "Only the neutral defect was calculated, though in a crystal with a gap a charged one may cost less.", "An element's sites are numbered in the order in which the structure lists them.", "The values leave out spin–orbit coupling.", "The remaining notes are on the crystal's structure and ground state.", "With spin–orbit coupling a gap in r²SCAN is usually too narrow, so it needn't be nearer the real one than the gap without.", "The magnetic orders were compared without spin–orbit coupling, which is strong on Ir, and can change which is lowest.", "r²SCAN can choose the wrong magnetic order, or give one to a crystal that really has none."], "caution": "Some of these results are doubtful; see the notes after them.", "values": {"energy_to_exchange_two_nearby_atoms_eV": 6.31}, "structure": {"cell": {"a": 7.348, "b": 5.684, "c": 11.553}, "sites": [["Ba", "4c", 0.0165, 0.25, 0.2128], ["Ba", "4c", 0.3358, 0.25, 0.9202], ["Ir", "4c", 0.3307, 0.25, 0.5637], ["O", "4a", 0, 0, 0], ["O", "4c", 0.2077, 0.25, 0.4127], ["O", "4c", 0.4752, 0.25, 0.6985], ["O", "8d", 0.1803, 0.0092, 0.6182]], "relaxed_in": "r²SCAN", "starting_structure": "a calculated one from the Alexandria database"}, "ground_state": {"method": "r²SCAN", "program": "dft", "energy_above_hull_meV_per_atom": 0, "magnetic_order": "antiferromagnetic"}, "notes_on_the_results": {"notes": ["The cheapest pair is Ba2–Ir (3.64 Å), whose exchange takes 6.31 eV.", "The exchanged Ir ends 1.2 Å from the site that it was given, so the energy is that of what the swap turns into, and not of a plain pair of antisites. The distances that shorten by 0.4 Å or more, to under 3.6 Å, are 1 Ba–Ir from 3.64 to 3.10 Å, 2 Ir–O from 2.91 to 1.86 Å, 1 Ir–O from 3.35 to 1.93 Å, 1 Ba–Ir from 4.44 to 3.43 Å, 2 Ir–O from 2.72 to 2.01 Å, 2 Ba–Ir from 4.16 to 3.54 Å and 15 more, which may include new bonds. In all, 1 Ir, 1 Ba and 3 O move by 0.6 to 1.3 Å.", "The exchanged atoms' moments: Ir −0.6 μB, against −1.0 on its own site. Each is counted in a sphere whose size follows the atom's shortest bond, so part of a change can come from that. It has a net moment of 2.00 μB. The crystal's gap in r²SCAN is 0.84 eV, and the swap leaves no level deep in it, and no free electrons or holes. Its empty levels lie down to about 0.1 eV under the conduction band, and its filled levels lie up to about 0.2 eV above the valence band.", "A learned potential (PET-OMat) gave DFT its first guesses. It also pushed the atoms around this pair to look for other minima, and the lowest that it reached in that way led DFT to a higher form. Also relaxed: Ba2–Ir (3.64 Å) from a pushed guess, 0.32 eV higher; Ba2–Ir (3.51 Å), 0.93 eV higher. Further pairs were relaxed only with that potential, which puts Ba1–Ir (3.51 Å), Ba2–Ir (3.72 Å) and Ba1–Ir (3.47 Å) higher, though it can misrank them.", "The remaining notes are on the crystal's structure and ground state.", "The ground state's band edges weren't searched for again with spin–orbit coupling, so its gap with that may be too wide.", "Without a U, the gap in r²SCAN of a compound with moments on an open d shell can be several times too narrow."]}, "run_times": {"this_property": ["The learned potential PET-OMat, relaxations of a supercell with an antisite pair (128 atoms, 5 defect positions): 3.8 min on 16 vCPUs (AMD EPYC).", "r²SCAN relaxation in a fixed cell, 4 runs (128 atoms, 9 k-points, spin-polarised): from 2.9 min (5 steps) to 6.9 min (9 steps) on 16 vCPUs (AMD EPYC), summing to 20 min.", "r²SCAN single point, 6 runs (128 atoms, spin-polarised): from 2.4 min (9 k-points) to 5.5 min (3×3×3 k-mesh) on 16 vCPUs (AMD EPYC), summing to 19 min.", "r²SCAN single point (128 atoms, 9 k-points, spin-polarised): 20 min on 16 vCPUs (AMD EPYC).", "r²SCAN single point (32 atoms, 108 k-points, spin-polarised): 4 s on one H100 GPU.", "r²SCAN single point (32 atoms, 36 k-points, spin-polarised): 56 s on 4 vCPUs (Intel Xeon 6975P-C).", "Together these used 17 vCPU-hours and 4 s of an H100.", "Its runs, timed or not, include those on the perfect crystal."]}}